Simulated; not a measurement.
{"formula": "ScRhSb", "space_group": "Pnma", "property": "orbital make-up of the electronic states", "method": {"name": "r²SCAN, with Löwdin's projections of the states", "program": "our DFT code", "known_error": "In our tests on 61 crystals, our DFT code and VASP agreed within 0.05 eV on a centre and 1 point on a share nine times in ten, but another choice of orbitals often changes a share by 10 to 60% of itself, and typically moves a centre by 0.1 eV, or by 0.3 for an early metal's d and 0.7 for a metal's p."}, "notes": ["Our DFT code projects the states on free atoms' orbitals, made orthogonal by Löwdin's method, and our own script averages over energy, so counts and shares are approximate.", "A shell's centre is the mean energy of the middle 80% of its filled states, over all its element's atoms, and its marks are the means around their 10% and 90% points. Its count includes its share of the bonds, so a formally empty shell has one too.", "Energies are from the Fermi level, and states are counted down to −12 eV, or −17 for Sc 3d, Sb 5s and Sb 5p. A shell may have gaps between its marks, so its centre is a mean and needn't be a level. Weight in a distant band can pull a mark far out, and the centre too.", "Densities of states are of both spins, and are converged to about 5%, except beside narrow peaks and in dips. Those at the Fermi level are averaged over about 0.1 eV, so beside a steep edge they take in its tail.", "The rest of the states lies in shells that aren't named, such as most elements' outer s, or in no orbital, as between the atoms. Most metals' empty p shells aren't projected on, so their neighbours' counts and shares take in part of that weight.", "The d shell of Sc is wide enough to take in part of the neighbours' states, so its weight in the filled states and at the Fermi level can be too high.", "These states are calculated without spin–orbit coupling, which would split Sb 5p."], "structure": {"cell": {"a": 6.776, "b": 4.417, "c": 7.7}, "sites": [["Sc", "4c", 0.0042, 0.25, 0.2069], ["Rh", "4c", 0.3093, 0.25, 0.9189], ["Sb", "4c", 0.2085, 0.25, 0.5939]], "relaxed_in": "r²SCAN", "starting_structure": "a guess, made by putting other elements into a known structure and scaling its cell"}, "values": {"filled_shells": {"Sc 3d": {"electrons_per_atom": 1.8, "centre_eV": -2.17, "lower_mark_eV": -6.1, "upper_mark_eV": -0.4}, "Rh 4d": {"electrons_per_atom": 8.5, "centre_eV": -2.69, "lower_mark_eV": -4.7, "upper_mark_eV": -1.1}, "Sb 5s": {"electrons_per_atom": 1.5, "centre_eV": -10.5, "lower_mark_eV": -11.2, "upper_mark_eV": -7.3}, "Sb 5p": {"electrons_per_atom": 3.6, "centre_eV": -3.96, "lower_mark_eV": -5.7, "upper_mark_eV": -0.9}}, "states_at_the_fermi_level_per_eV_per_atom": 0.43, "mean_states_per_eV_per_atom_in_ranges_from_the_fermi_level": {"−1.5 to 0 eV": 0.66, "−0.3 to 0 eV": 0.46, "0 to 0.3 eV": 0.4, "0 to 1.5 eV": 0.59}, "shares_at_the_fermi_level_percent": {"Sc 3d": 39, "Rh 4d": 33, "Sb 5p": 20, "Sb 5s": 1, "the rest": 7}, "states_at_the_fermi_level_per_eV_per_atom_of_its_element": {"Sc 3d": 0.5, "Rh 4d": 0.43, "Sb 5s": 0.013, "Sb 5p": 0.26}}, "ground_state": {"method": "r²SCAN", "program": "our DFT code", "energy_above_hull_meV_per_atom": 61, "magnetic_order": "none"}, "notes_on_the_results": {"notes": ["Within 1.5 eV of the Fermi level the density of states, per eV and atom and averaged over about 0.1 eV, is highest (1.14) at +0.80 eV. It stays above half of that from +0.63 to +1.18 eV. Within 1.5 eV of the Fermi level it is lowest (0.37) at +0.35 eV.", "The remaining notes are on the crystal's structure and ground state.", "The crystal lies 61 meV per atom above another structure of this formula, one from OQMD in space group F-43m."]}, "run_times": {"this_property": ["Our DFT code, r²SCAN single point with density of states (12 atoms, 240 k-points, 1,350-point k-mesh for the density of states): 26 s on 16 vCPUs (AMD EPYC)."]}}